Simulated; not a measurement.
{"material": "amorphous As₃₉Te₃₃Se₂₈", "family": "selector and phase-change alloys", "design": {"base": "Se", "second": "Te", "second_percent": 33, "third": "As", "third_percent": 39, "fourth": null, "fourth_percent": 0}, "nominal_atomic_percent": {"As": 39.0, "Se": 28.0, "Te": 33.0}, "method": "One cell of this glass, which learned potentials quenched from the melt and DFT then relaxed. One cell's values scatter about the glass's. The melts were cooled under a load, which was chosen to bring six trial glasses near their measured densities. So fast a quench leaves more disorder than a real glass has, and the composition may really crystallise or unmix. VASP then calculated the cells in r²SCAN+rVV10 at one k-point, without spin. A cell counts as relaxed if no force is over 0.15 eV/Å. A learned potential proposes how the ions follow a strain or a field, and directions in which it slides are pinned. That can leave one cell's modulus a fifth too high. The moduli are Voigt's averages, an upper bound. Neighbours are counted within 0.4 Å of the sum of their covalent radii but not across four-membered rings, and their means are over the atoms. The mean bond length averages each kind of bond's median. The formation energy is from the elements' crystals and molecules, whose runs had their own cutoff and k-meshes, with no correction. The electrons' responses are plain r²SCAN's. The spectrum is of independent electrons on a finer mesh, with the empty bands raised by HSE06's shift. Tauc's line is fitted where α is 100,000 to 400,000 per cm. The index is at 1550 nm, from that spectrum alone. The index leaves out the defects' absorption, below the Tauc gap or under 0.25 eV in r²SCAN. A nearly gapless cell's index can be a fifth from the others'.", "check_against_measurements": {"summary": "Against measurements on chalcogenide films and glasses, this method's mean error, and its root-mean-square error in a change, were: density 3% low and 4% (32 cases, and 1 with no value); Young's modulus 14% low and 20% (32 cases); index 7% high and 11% (18 cases); dielectric constant κ 4% high and 24% (8 cases, and 2 with no value); Tauc gap 22% low and 29% (27 cases). Over amorphous materials of all sorts, they were 1% high and 2% for 50 bond lengths, and 1% high and 13% for 53 coordination numbers. Between like materials the Tauc gap did no better than predicting no change. There were too few cases to judge dielectric constant κ. No formation energy or thermal conductivity was compared.", "properties": {"density": {"bar": "met", "least_change_taken_as_resolved": "10%"}, "Young's modulus": {"bar": "missed, with an error in a change of 20%, against a bar of 13% and 44% for predicting no change", "least_change_taken_as_resolved": "22%"}, "refractive index": {"bar": "missed, with an error in a change of 11%, against a bar of 3.5% and 22% for predicting no change", "least_change_taken_as_resolved": "13%"}, "mean bond length": {"bar": "missed, with an error in a change of 2.7% among films, against a bar of 2% and 22% for predicting no change", "least_change_taken_as_resolved": "4%"}, "mean coordination number": {"bar": "missed, with an error in a change of 13% (15% among films), against a bar of 10% and 69% for predicting no change", "least_change_taken_as_resolved": "17%"}}, "failed": {"Tauc gap, between like materials": "an error in a change of 29%, against a bar of 9% and 24% for predicting no change"}}, "atoms_in_the_cell": {"As": 40, "Se": 29, "Te": 34}, "density_g_per_cm3": 5.053, "youngs_modulus_gpa": 19.184, "mean_coordination": 2.388, "mean_bond_length_angstrom": 2.552, "formation_energy_ev_per_atom": 0.046, "bulk_modulus_gpa": 16.113, "shear_modulus_gpa": 7.369, "failures": [], "structure_from_the_learned_potential": {"cubic_cell_side_angstrom": 14.689, "positions_angstrom": {"As": [[4.071, 8.73, 4.689], [6.89, 12.481, 4.143], [5.893, 13.143, 10.559], [5.953, 6.482, 0.134], [4.559, 1.151, 6.928], [1.762, 7.461, 10.178], [12.417, 0.484, 0.951], [0.278, 7.381, 0.973], [0.344, 7.298, 8.139], [4.701, 4.538, 5.156], [5.936, 9.651, 6.099], [12.59, 9.2, 14.638], [14.284, 5.532, 2.46], [8.245, 10.776, 0.2], [1.802, 10.512, 2.223], [10.234, 1.254, 6.745], [12.914, 1.807, 4.459], [9.562, 4.168, 9.343], [8.22, 2.126, 9.534], [3.692, 10.392, 10.479], [2.949, 14.333, 14.363], [8.612, 5.938, 12.155], [1.641, 2.268, 12.268], [10.458, 7.923, 14.411], [12.238, 9.099, 6.823], [12.341, 14.574, 12.223], [12.941, 12.203, 12.634], [0.878, 0.923, 8.507], [0.408, 4.053, 9.384], [10.696, 11.634, 11.77], [2.533, 12.116, 5.339], [9.19, 11.607, 6.837], [11.677, 11.515, 6.486], [10.627, 2.823, 4.833], [11.364, 12.05, 9.423], [14.449, 11.813, 2.809], [12.556, 14.19, 9.744], [4.909, 11.567, 13.653], [3.142, 4.867, 0.73], [6.091, 3.179, 10.367]], "Se": [[5.325, 5.0, 1.934], [11.94, 5.655, 1.843], [13.53, 5.916, 9.452], [6.711, 5.496, 10.712], [4.267, 5.53, 13.349], [2.18, 0.638, 6.504], [14.157, 2.933, 11.362], [4.548, 9.456, 12.544], [0.226, 12.707, 4.965], [8.779, 12.641, 1.691], [6.975, 12.323, 12.61], [13.05, 0.568, 6.455], [9.253, 12.989, 8.818], [7.897, 2.162, 7.161], [12.074, 14.581, 3.218], [1.099, 0.008, 12.848], [9.166, 8.924, 1.505], [2.098, 9.726, 5.615], [3.854, 8.195, 9.316], [9.027, 13.281, 5.098], [2.418, 5.147, 10.181], [10.287, 4.287, 11.626], [3.693, 13.211, 11.326], [7.349, 10.056, 4.207], [5.964, 10.396, 0.861], [3.456, 12.051, 3.083], [5.776, 10.95, 9.451], [4.442, 3.58, 7.328], [14.043, 9.484, 8.409]], "Te": [[1.676, 0.271, 1.956], [10.829, 8.312, 8.913], [5.663, 12.231, 6.485], [7.624, 5.839, 7.033], [7.005, 14.439, 0.969], [7.997, 6.202, 4.332], [10.355, 2.144, 0.41], [3.615, 6.671, 6.273], [1.279, 9.34, 12.685], [8.048, 4.952, 14.503], [0.567, 4.2, 5.707], [12.621, 4.498, 14.274], [8.394, 1.667, 2.356], [2.741, 7.229, 1.784], [14.534, 2.156, 0.994], [13.173, 8.938, 12.106], [5.258, 0.849, 4.463], [8.219, 8.338, 8.027], [14.489, 6.741, 4.762], [0.426, 5.695, 13.628], [1.312, 11.486, 14.476], [9.451, 8.879, 12.218], [10.685, 6.877, 4.475], [2.551, 3.462, 3.976], [4.51, 1.859, 14.363], [6.519, 1.592, 12.464], [2.916, 1.752, 10.0], [11.591, 2.644, 8.573], [0.264, 13.184, 9.476], [11.786, 11.71, 0.239], [10.972, 11.026, 3.974], [13.216, 9.532, 3.385], [11.457, 4.815, 6.297], [9.778, 14.063, 12.411]]}}, "structure_relaxed_by_dft": {"cubic_cell_side_angstrom": 14.679, "positions_angstrom": {"As": [[4.041, 8.407, 4.674], [6.696, 12.51, 4.226], [5.932, 13.125, 10.534], [5.989, 6.629, 0.114], [4.637, 0.903, 7.006], [1.899, 7.497, 10.033], [12.383, 0.432, 1.037], [0.317, 7.434, 0.82], [0.382, 7.343, 8.028], [4.657, 4.246, 5.085], [6.058, 9.481, 6.008], [12.561, 9.176, 14.598], [14.332, 5.645, 2.401], [8.306, 10.788, 0.172], [1.547, 10.431, 2.131], [10.047, 1.344, 6.772], [12.83, 1.947, 4.499], [9.407, 4.142, 9.338], [8.081, 2.088, 9.654], [3.858, 10.345, 10.319], [2.861, 14.316, 14.362], [8.658, 5.846, 12.271], [1.619, 2.237, 12.195], [10.468, 7.803, 14.521], [12.143, 9.177, 6.87], [12.353, 14.649, 12.341], [12.873, 12.223, 12.559], [0.958, 0.878, 8.426], [0.505, 4.075, 9.313], [10.606, 11.683, 11.754], [2.662, 11.896, 5.196], [9.136, 11.694, 6.905], [11.61, 11.623, 6.48], [10.525, 2.948, 4.884], [11.333, 12.225, 9.454], [14.314, 11.873, 2.873], [12.566, 14.332, 9.845], [4.909, 11.587, 13.546], [3.246, 4.927, 0.9], [6.008, 3.245, 10.542]], "Se": [[5.451, 5.254, 2.071], [11.982, 5.662, 1.844], [13.605, 5.954, 9.408], [6.771, 5.577, 10.835], [4.272, 5.559, 13.444], [2.332, 0.307, 6.525], [14.152, 2.928, 11.236], [4.538, 9.438, 12.481], [0.366, 12.592, 5.027], [8.848, 12.72, 1.562], [7.024, 12.302, 12.572], [13.136, 0.808, 6.542], [9.22, 13.16, 8.825], [7.81, 2.285, 7.23], [12.098, 14.598, 3.345], [1.033, 14.671, 12.824], [9.206, 8.915, 1.531], [2.149, 9.526, 5.606], [4.067, 8.076, 9.228], [8.863, 13.271, 5.066], [2.493, 5.163, 10.163], [10.428, 4.42, 11.509], [3.736, 13.037, 11.27], [7.278, 10.004, 4.095], [6.012, 10.552, 0.848], [3.391, 11.778, 2.897], [6.052, 10.847, 9.51], [4.433, 3.356, 7.305], [14.064, 9.532, 8.343]], "Te": [[1.643, 0.266, 1.963], [10.719, 8.48, 8.991], [5.703, 12.016, 6.631], [7.604, 5.956, 6.778], [6.88, 14.383, 1.043], [8.117, 6.35, 4.108], [10.36, 2.129, 0.5], [3.632, 6.386, 6.269], [1.301, 9.341, 12.552], [8.005, 4.958, 14.63], [0.461, 4.273, 5.681], [12.694, 4.503, 14.207], [8.366, 1.603, 2.372], [2.756, 7.381, 1.761], [14.472, 2.161, 1.02], [13.124, 8.924, 12.073], [5.309, 0.571, 4.511], [8.13, 8.403, 8.017], [14.442, 6.887, 4.708], [0.54, 5.604, 13.608], [1.327, 11.427, 14.383], [9.195, 8.475, 12.296], [10.823, 6.923, 4.365], [2.416, 3.351, 3.985], [4.324, 1.918, 14.417], [6.435, 1.657, 12.618], [2.982, 1.742, 9.979], [11.518, 2.7, 8.512], [0.225, 13.218, 9.436], [11.915, 11.73, 0.272], [10.784, 11.092, 4.001], [13.067, 9.589, 3.376], [11.467, 4.918, 6.357], [9.796, 14.096, 12.467]]}}, "run_times": ["melt and quench on a learned NEP in LAMMPS, and an anneal on PET-MAD-S 1.6, 6 runs (97 to 103 atoms): 663 to 1,206 s each on 4 vCPUs (AMD EPYC, Intel Xeon).", "r²SCAN+rVV10 relaxation in VASP, 6 runs (97 to 103 atoms): 473 to 1,652 s each on 16 vCPUs (AMD EPYC, Intel Xeon).", "r²SCAN response to a field in VASP (97 atoms): 2,195 s on 16 vCPUs (AMD EPYC).", "r²SCAN+rVV10 force constants in VASP (97 atoms): 435 s on 16 vCPUs (AMD EPYC).", "r²SCAN+rVV10 elastic constants in VASP, 6 runs (97 to 103 atoms): 572 to 1,318 s each on 16 vCPUs (AMD EPYC, Intel Xeon).", "HSE06 levels in VASP, 4 runs (97 to 103 atoms): 154 to 352 s each on 16 vCPUs (AMD EPYC, Intel Xeon).", "r²SCAN optical spectrum in VASP, 4 runs (97 to 103 atoms): 386 to 902 s each on 16 vCPUs (AMD EPYC, Intel Xeon).", "r²SCAN response to a field in VASP, with no result, 3 runs: 59 to 126 s each on 16 vCPUs (AMD EPYC, Intel Xeon)."]}